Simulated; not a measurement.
{"material": "amorphous La₀.₆Ta₀.₄O₁.₃₈N₀.₃₅ on GaN", "family": "amorphous insulators on GaN and silicon carbide", "design": {"channel": "GaN", "host": "La", "guest": "Ta", "share": 0.4, "nitrogen": 0.2}, "what": "one periodic stack of amorphous La₀.₆Ta₀.₄O₁.₃₈N₀.₃₅ and GaN(0001), with two interfaces", "formula": "Ga120La22Ta15H18N135O57", "method": "Quenched from the melt with the learned potential PET-MAD, and partly relaxed in r²SCAN with the channel's inner planes held. The barriers use this stack's line-up, HSE06 edges for the channel, and dielectric-dependent PBE0 edges for the vibrating glass. The channel is two mirrored halves, whose backs are capped with hydrogen and face each other across a gap.", "check_against_measurements": {"summary": "Barriers for holes were compared with 18 photoemission values from three groups, mostly of simple oxides on GaN. A change of insulator within one group's values was 0.63 eV off, against 1.03 eV for predicting no change, but among the metal oxides alone it was hardly better than predicting no change. Barriers for electrons failed the same check (1.6 eV off, no better than no change), and oxynitrides, the interface's own dipole and the other properties are unchecked.", "properties": {"barrier for holes": {"bar": "missed, with an error in a change of 0.63 eV, where 0.5 was allowed and predicting no change gives 1.03", "least_change_taken_as_resolved": "0.65 eV"}}, "failed": {"barrier for electrons": "an error in a change of 1.63 eV, against a bar of 0.50 and 1.60 for predicting no change"}}, "known_limit": "Against 12 measured cases on GaN and SiC, ten of this method's conduction edges were within about 0.8 eV, as often high as low. MgO's was about 3 eV too low, and that of an oxide of Al and Ti 1.5 eV too high. So a change in the barrier for electrons between insulators was no better than predicting none.", "caveats": ["By our own rule, a cell is partly crystallised if its cations' strongest Bragg peak is over half a perfect crystal's. Glassy ones have 0.15 to 0.4 of it, and some lie between.", "The hybrid's gaps of these glasses can miss those of real films by about 2 eV either way. Silica's is 9.9 eV against a measured 8.9 (Afanas'ev and Stesmans, 2000), and MgO's barriers on GaN are 2.3 eV for holes and 0.1 for electrons, against a measured 1.2 and 2.8 (Supardan and colleagues, 2019)."], "against_photoemission": "This very pair wasn't compared. In the check's La₂O₃ on GaN, the barrier for holes is 0.97 eV below one group's measured value. Nitrogen moves the valence edge, and this design may miss by another amount.", "quench_ps": 13.8, "partly_crystallised": false, "strongest_bragg_peak_of_the_cations": 0.264, "barriers_ev": {"electrons": 1.334, "holes": 0.012}, "r2scan_gap_at_one_k_point_ev": 1.884, "largest_force_left_ev_angstrom": 0.402, "structure_from_learned_potential": {"lattice_angstrom": [[9.567, 5.524, 0.0], [-9.567, 5.524, 0.0], [0.0, 0.0, 47.563]], "sites_fractional": [["Ga", 0.0099, 0.5008, 0.5892], ["Ga", 0.1733, 0.8365, 0.5903], ["Ga", 0.002, 0.0013, 0.5827], ["Ga", 0.1663, 0.3347, 0.5916], ["Ga", 0.3328, 0.6684, 0.5789], ["Ga", 0.3349, 0.1648, 0.593], ["Ga", 0.5053, 0.5013, 0.5907], ["Ga", 0.6631, 0.8261, 0.5906], ["Ga", 0.5022, 0.999, 0.5913], ["Ga", 0.669, 0.3345, 0.5932], ["Ga", 0.8332, 0.6695, 0.588], ["Ga", 0.8396, 0.1737, 0.5893], ["N", 0.1674, 0.671, 0.5738], ["N", 0.338, 0.0024, 0.5767], ["N", 0.17, 0.1696, 0.577], ["N", 0.3349, 0.4993, 0.5768], ["N", 0.5038, 0.8344, 0.5751], ["N", 0.501, 0.3324, 0.5781], ["N", 0.6664, 0.666, 0.575], ["N", 0.831, 0.998, 0.5774], ["N", 0.6691, 0.1686, 0.5777], ["N", 0.8377, 0.5009, 0.5779], ["N", 0.0046, 0.8352, 0.5759], ["N", 0.0047, 0.3333, 0.5748], ["Ga", 0.1639, 0.6671, 0.5333], ["Ga", 0.3343, 0.0008, 0.536], ["Ga", 0.1696, 0.169, 0.5351], ["Ga", 0.3337, 0.4968, 0.5345], ["Ga", 0.5032, 0.8368, 0.534], ["Ga", 0.5006, 0.3326, 0.5365], ["Ga", 0.6661, 0.6664, 0.5347], ["Ga", 0.8315, 0.9999, 0.5349], ["Ga", 0.6666, 0.1677, 0.5362], ["Ga", 0.833, 0.4987, 0.5361], ["Ga", 0.0008, 0.832, 0.5343], ["Ga", 0.0009, 0.3333, 0.5348], ["N", 0.0, 0.5, 0.5218], ["N", 0.1667, 0.8333, 0.5218], ["N", 0.0, 0.0, 0.5218], ["N", 0.1667, 0.3333, 0.5218], ["N", 0.3333, 0.6667, 0.5218], ["N", 0.3333, 0.1667, 0.5218], ["N", 0.5, 0.5, 0.5218], ["N", 0.6667, 0.8333, 0.5218], ["N", 0.5, 0.0, 0.5218], ["N", 0.6667, 0.3333, 0.5218], ["N", 0.8333, 0.6667, 0.5218], ["N", 0.8333, 0.1667, 0.5218], ["Ga", 0.0, 0.5, 0.4807], ["Ga", 0.1667, 0.8333, 0.4807], ["Ga", 0.0, 0.0, 0.4807], ["Ga", 0.1667, 0.3333, 0.4807], ["Ga", 0.3333, 0.6667, 0.4807], ["Ga", 0.3333, 0.1667, 0.4807], ["Ga", 0.5, 0.5, 0.4807], ["Ga", 0.6667, 0.8333, 0.4807], ["Ga", 0.5, 0.0, 0.4807], ["Ga", 0.6667, 0.3333, 0.4807], ["Ga", 0.8333, 0.6667, 0.4807], ["Ga", 0.8333, 0.1667, 0.4807], ["N", 0.1667, 0.6667, 0.4672], ["N", 0.3333, 1.0, 0.4672], ["N", 0.1667, 0.1667, 0.4672], ["N", 0.3333, 0.5, 0.4672], ["N", 0.5, 0.8333, 0.4672], ["N", 0.5, 0.3333, 0.4672], ["N", 0.6667, 0.6667, 0.4672], ["N", 0.8333, 1.0, 0.4672], ["N", 0.6667, 0.1667, 0.4672], ["N", 0.8333, 0.5, 0.4672], ["N", 0.0, 0.8333, 0.4672], ["N", 1.0, 0.3333, 0.4672], ["Ga", 0.1667, 0.6667, 0.4261], ["Ga", 0.3333, 1.0, 0.4261], ["Ga", 0.1667, 0.1667, 0.4261], ["Ga", 0.3333, 0.5, 0.4261], ["Ga", 0.5, 0.8333, 0.4261], ["Ga", 0.5, 0.3333, 0.4261], ["Ga", 0.6667, 0.6667, 0.4261], ["Ga", 0.8333, 1.0, 0.4261], ["Ga", 0.6667, 0.1667, 0.4261], ["Ga", 0.8333, 0.5, 0.4261], ["Ga", 0.0, 0.8333, 0.4261], ["Ga", 1.0, 0.3333, 0.4261], ["N", 0.0, 0.5, 0.4126], ["N", 0.1667, 0.8333, 0.4126], ["N", 0.0, 0.0, 0.4126], ["N", 0.1667, 0.3333, 0.4126], ["N", 0.3333, 0.6667, 0.4126], ["N", 0.3333, 0.1667, 0.4126], ["N", 0.5, 0.5, 0.4126], ["N", 0.6667, 0.8333, 0.4126], ["N", 0.5, 0.0, 0.4126], ["N", 0.6667, 0.3333, 0.4126], ["N", 0.8333, 0.6667, 0.4126], ["N", 0.8333, 0.1667, 0.4126], ["Ga", 0.0, 0.5, 0.3715], ["Ga", 0.1667, 0.8333, 0.3715], ["Ga", 0.0, 0.0, 0.3715], ["Ga", 0.1667, 0.3333, 0.3715], ["Ga", 0.3333, 0.6667, 0.3715], ["Ga", 0.3333, 0.1667, 0.3715], ["Ga", 0.5, 0.5, 0.3715], ["Ga", 0.6667, 0.8333, 0.3715], ["Ga", 0.5, 0.0, 0.3715], ["Ga", 0.6667, 0.3333, 0.3715], ["Ga", 0.8333, 0.6667, 0.3715], ["Ga", 0.8333, 0.1667, 0.3715], ["N", 0.1667, 0.6667, 0.358], ["N", 0.3333, 1.0, 0.358], ["N", 0.1667, 0.1667, 0.358], ["N", 0.3333, 0.5, 0.358], ["N", 0.5, 0.8333, 0.358], ["N", 0.5, 0.3333, 0.358], ["N", 0.6667, 0.6667, 0.358], ["N", 0.8333, 1.0, 0.358], ["N", 0.6667, 0.1667, 0.358], ["N", 0.8333, 0.5, 0.358], ["N", 0.0, 0.8333, 0.358], ["N", 1.0, 0.3333, 0.358], ["H", 0.3333, 1.0, 0.3366], ["H", 0.1667, 0.1667, 0.3366], ["H", 0.3333, 0.5, 0.3366], ["H", 0.5, 0.8333, 0.3366], ["H", 0.6667, 0.6667, 0.3366], ["H", 0.6667, 0.1667, 0.3366], ["H", 0.8333, 0.5, 0.3366], ["H", 0.0, 0.8333, 0.3366], ["H", 1.0, 0.3333, 0.3366], ["Ga", 0.9884, 0.492, 0.9973], ["Ga", 0.1584, 0.8255, 0.0032], ["Ga", 0.9998, 0.002, 0.003], ["Ga", 0.1731, 0.3312, 0.9981], ["Ga", 0.3277, 0.6691, 0.9979], ["Ga", 0.3474, 0.1618, 0.0005], ["Ga", 0.4997, 0.4993, 0.0009], ["Ga", 0.6629, 0.8293, 0.9993], ["Ga", 0.4997, 0.0188, 0.9998], ["Ga", 0.6433, 0.3138, 0.0012], ["Ga", 0.8318, 0.6643, 0.9997], ["Ga", 0.8277, 0.1691, 0.9997], ["N", 0.156, 0.6566, 0.0132], ["N", 0.3246, 0.9895, 0.0156], ["N", 0.1745, 0.1655, 0.0125], ["N", 0.3344, 0.5047, 0.012], ["N", 0.4981, 0.8404, 0.0105], ["N", 0.4941, 0.336, 0.0159], ["N", 0.6652, 0.666, 0.0137], ["N", 0.8295, 0.0003, 0.0125], ["N", 0.6677, 0.1665, 0.0163], ["N", 0.8206, 0.4897, 0.0117], ["N", 0.9943, 0.8313, 0.0147], ["N", 0.0024, 0.3306, 0.0115], ["Ga", 0.1652, 0.6643, 0.0544], ["Ga", 0.3327, 0.999, 0.0557], ["Ga", 0.169, 0.1677, 0.0543], ["Ga", 0.3336, 0.5008, 0.0539], ["Ga", 0.4995, 0.8347, 0.0534], ["Ga", 0.4996, 0.3341, 0.0559], ["Ga", 0.6667, 0.6665, 0.0546], ["Ga", 0.8319, 0.0002, 0.0544], ["Ga", 0.6671, 0.1666, 0.056], ["Ga", 0.8319, 0.4983, 0.0537], ["Ga", 0.9991, 0.8327, 0.0554], ["Ga", 0.0007, 0.3334, 0.0535], ["N", 0.0, 0.5, 0.0681], ["N", 0.1667, 0.8333, 0.0681], ["N", 0.0, 0.0, 0.0681], ["N", 0.1667, 0.3333, 0.0681], ["N", 0.3333, 0.6667, 0.0681], ["N", 0.3333, 0.1667, 0.0681], ["N", 0.5, 0.5, 0.0681], ["N", 0.6667, 0.8333, 0.0681], ["N", 0.5, 0.0, 0.0681], ["N", 0.6667, 0.3333, 0.0681], ["N", 0.8333, 0.6667, 0.0681], ["N", 0.8333, 0.1667, 0.0681], ["Ga", 0.0, 0.5, 0.1092], ["Ga", 0.1667, 0.8333, 0.1092], ["Ga", 0.0, 0.0, 0.1092], ["Ga", 0.1667, 0.3333, 0.1092], ["Ga", 0.3333, 0.6667, 0.1092], ["Ga", 0.3333, 0.1667, 0.1092], ["Ga", 0.5, 0.5, 0.1092], ["Ga", 0.6667, 0.8333, 0.1092], ["Ga", 0.5, 0.0, 0.1092], ["Ga", 0.6667, 0.3333, 0.1092], ["Ga", 0.8333, 0.6667, 0.1092], ["Ga", 0.8333, 0.1667, 0.1092], ["N", 0.1667, 0.6667, 0.1227], ["N", 0.3333, 1.0, 0.1227], ["N", 0.1667, 0.1667, 0.1227], ["N", 0.3333, 0.5, 0.1227], ["N", 0.5, 0.8333, 0.1227], ["N", 0.5, 0.3333, 0.1227], ["N", 0.6667, 0.6667, 0.1227], ["N", 0.8333, 1.0, 0.1227], ["N", 0.6667, 0.1667, 0.1227], ["N", 0.8333, 0.5, 0.1227], ["N", 0.0, 0.8333, 0.1227], ["N", 1.0, 0.3333, 0.1227], ["Ga", 0.1667, 0.6667, 0.1638], ["Ga", 0.3333, 1.0, 0.1638], ["Ga", 0.1667, 0.1667, 0.1638], ["Ga", 0.3333, 0.5, 0.1638], ["Ga", 0.5, 0.8333, 0.1638], ["Ga", 0.5, 0.3333, 0.1638], ["Ga", 0.6667, 0.6667, 0.1638], ["Ga", 0.8333, 1.0, 0.1638], ["Ga", 0.6667, 0.1667, 0.1638], ["Ga", 0.8333, 0.5, 0.1638], ["Ga", 0.0, 0.8333, 0.1638], ["Ga", 1.0, 0.3333, 0.1638], ["N", 0.0, 0.5, 0.1773], ["N", 0.1667, 0.8333, 0.1773], ["N", 0.0, 0.0, 0.1773], ["N", 0.1667, 0.3333, 0.1773], ["N", 0.3333, 0.6667, 0.1773], ["N", 0.3333, 0.1667, 0.1773], ["N", 0.5, 0.5, 0.1773], ["N", 0.6667, 0.8333, 0.1773], ["N", 0.5, 0.0, 0.1773], ["N", 0.6667, 0.3333, 0.1773], ["N", 0.8333, 0.6667, 0.1773], ["N", 0.8333, 0.1667, 0.1773], ["Ga", 0.0, 0.5, 0.2184], ["Ga", 0.1667, 0.8333, 0.2184], ["Ga", 0.0, 0.0, 0.2184], ["Ga", 0.1667, 0.3333, 0.2184], ["Ga", 0.3333, 0.6667, 0.2184], ["Ga", 0.3333, 0.1667, 0.2184], ["Ga", 0.5, 0.5, 0.2184], ["Ga", 0.6667, 0.8333, 0.2184], ["Ga", 0.5, 0.0, 0.2184], ["Ga", 0.6667, 0.3333, 0.2184], ["Ga", 0.8333, 0.6667, 0.2184], ["Ga", 0.8333, 0.1667, 0.2184], ["N", 0.1667, 0.6667, 0.2319], ["N", 0.3333, 1.0, 0.2319], ["N", 0.1667, 0.1667, 0.2319], ["N", 0.3333, 0.5, 0.2319], ["N", 0.5, 0.8333, 0.2319], ["N", 0.5, 0.3333, 0.2319], ["N", 0.6667, 0.6667, 0.2319], ["N", 0.8333, 1.0, 0.2319], ["N", 0.6667, 0.1667, 0.2319], ["N", 0.8333, 0.5, 0.2319], ["N", 0.0, 0.8333, 0.2319], ["N", 1.0, 0.3333, 0.2319], ["H", 0.3333, 1.0, 0.2533], ["H", 0.1667, 0.1667, 0.2533], ["H", 0.3333, 0.5, 0.2533], ["H", 0.5, 0.8333, 0.2533], ["H", 0.6667, 0.6667, 0.2533], ["H", 0.6667, 0.1667, 0.2533], ["H", 0.8333, 0.5, 0.2533], ["H", 0.0, 0.8333, 0.2533], ["H", 1.0, 0.3333, 0.2533], ["N", 0.4923, 0.1642, 0.9716], ["O", 0.5187, 0.257, 0.9091], ["La", 0.3581, 0.6254, 0.6467], ["O", 0.2808, 0.6726, 0.9028], ["Ta", 0.6044, 0.1103, 0.7156], ["O", 0.493, 0.4394, 0.8435], ["O", 0.7186, 0.5468, 0.9118], ["O", 0.1713, 0.4844, 0.6784], ["N", 0.0616, 0.5021, 0.6263], ["O", 0.5693, 0.6694, 0.9093], ["O", 0.7175, 0.1928, 0.8903], ["La", 0.9716, 0.2301, 0.7265], ["O", 0.5739, 0.1194, 0.7564], ["N", 0.5365, 0.554, 0.7829], ["Ta", 0.6152, 0.9572, 0.8742], ["Ta", 0.283, 0.3376, 0.8533], ["O", 0.825, 0.6944, 0.6258], ["Ta", 0.9003, 0.2264, 0.8755], ["O", 0.3129, 0.3405, 0.7522], ["La", 0.0553, 0.3901, 0.8115], ["O", 0.5872, 0.1267, 0.6751], ["O", 0.9836, 0.7472, 0.8716], ["La", 0.018, 0.8846, 0.7131], ["N", 0.1714, 0.9845, 0.9175], ["O", 0.849, 0.2726, 0.8385], ["O", 0.5145, 0.5279, 0.6288], ["La", 0.7128, 0.0154, 0.656], ["O", 0.277, 0.5859, 0.7944], ["N", 0.7277, 0.0435, 0.712], ["La", 0.7968, 0.0119, 0.9344], ["O", 0.103, 0.7485, 0.6888], ["La", 0.6204, 0.7894, 0.7138], ["Ta", 0.684, 0.7483, 0.7852], ["La", 0.5444, 0.2422, 0.8637], ["O", 0.6273, 0.8761, 0.7961], ["O", 0.9588, 0.4672, 0.9585], ["Ta", 0.3341, 0.5131, 0.7648], ["La", 0.686, 0.1198, 0.7986], ["O", 0.8769, 0.8478, 0.9142], ["Ta", 0.6444, 0.5003, 0.8168], ["O", 0.1533, 0.4576, 0.7469], ["La", 0.3367, 0.256, 0.9309], ["O", 0.1641, 0.8323, 0.7465], ["N", 0.8125, 0.018, 0.8733], ["Ta", 0.3471, 0.9677, 0.7582], ["O", 0.5348, 0.4843, 0.9612], ["O", 0.3896, 0.9078, 0.7912], ["O", 0.5045, 0.9664, 0.6284], ["La", 0.0684, 0.996, 0.877], ["O", 0.6696, 0.3403, 0.632], ["O", 0.5379, 0.024, 0.8461], ["O", 0.0734, 0.5993, 0.8329], ["Ta", 0.3948, 0.6105, 0.887], ["La", 0.5327, 0.3362, 0.7541], ["La", 0.7314, 0.3293, 0.9332], ["O", 0.4798, 0.2971, 0.6823], ["O", 0.0053, 0.1991, 0.6778], ["La", 0.1297, 0.4589, 0.9335], ["N", 0.5348, 0.7693, 0.8614], ["O", 0.2068, 0.333, 0.9598], ["O", 0.7717, 0.7906, 0.7492], ["Ta", 0.019, 0.8734, 0.9434], ["O", 0.3114, 0.1403, 0.6306], ["O", 0.0746, 0.2565, 0.8569], ["La", 0.2583, 0.2469, 0.6673], ["N", 0.6398, 0.3512, 0.7972], ["Ta", 0.9471, 0.5668, 0.8617], ["O", 0.8736, 0.1915, 0.6275], ["La", 0.7334, 0.6958, 0.8731], ["O", 0.1811, 0.0322, 0.6852], ["O", 0.6437, 0.8075, 0.629], ["O", 0.2308, 0.3246, 0.811], ["Ta", 0.6778, 0.6388, 0.9414], ["La", 0.3313, 0.9654, 0.6614], ["O", 0.9597, 0.445, 0.8888], ["O", 0.4091, 0.959, 0.7183], ["O", 0.7788, 0.1659, 0.9618], ["La", 0.972, 0.6292, 0.6511], ["O", 0.517, 0.6158, 0.6785], ["La", 0.3398, 0.8689, 0.9348], ["O", 0.1696, 0.8146, 0.6279], ["O", 0.3059, 0.6799, 0.9597], ["O", 0.8731, 0.3755, 0.6717], ["N", 0.3345, 0.1218, 0.7674], ["O", 0.1801, 0.3395, 0.6302], ["Ta", 0.6625, 0.3503, 0.6723], ["O", 0.9113, 0.2117, 0.7797], ["O", 0.9992, 0.0092, 0.9628], ["O", 0.2951, 0.5416, 0.8512], ["Ta", 0.0161, 0.3533, 0.6534], ["O", 0.9773, 0.2292, 0.912], ["N", 0.7767, 0.7102, 0.8142], ["Ta", 0.6772, 0.6596, 0.6547], ["O", 0.6667, 0.8013, 0.9601], ["O", 0.4182, 0.6636, 0.74], ["La", 0.2208, 0.6679, 0.7147], ["O", 0.7816, 0.8312, 0.677], ["O", 0.0411, 0.0797, 0.7382], ["La", 0.1491, 0.1376, 0.7801], ["O", 0.3953, 0.7802, 0.6796], ["N", 0.7595, 0.4936, 0.8506], ["O", 0.5572, 0.9368, 0.912], ["N", 0.2849, 0.1694, 0.8597], ["O", 0.6887, 0.3118, 0.7155], ["N", 0.8516, 0.6878, 0.9599], ["La", 0.3575, 0.7576, 0.8265], ["N", 0.3183, 0.4112, 0.8947], ["O", 0.1508, 0.8344, 0.9638], ["N", 0.741, 0.5503, 0.6753]]}, "structure_after_r2scan": {"lattice_angstrom": [[9.567, 5.524, 0.0], [-9.567, 5.524, 0.0], [0.0, 0.0, 47.563]], "sites_fractional": [["Ga", 0.0068, 0.4989, 0.5905], ["Ga", 0.1707, 0.8346, 0.5908], ["Ga", 0.0008, 0.9992, 0.5838], ["Ga", 0.1663, 0.334, 0.592], ["Ga", 0.3307, 0.6665, 0.5794], ["Ga", 0.335, 0.1641, 0.5935], ["Ga", 0.5044, 0.4984, 0.5908], ["Ga", 0.6603, 0.8217, 0.5901], ["Ga", 0.4995, 0.9955, 0.5912], ["Ga", 0.6663, 0.331, 0.5942], ["Ga", 0.8324, 0.6655, 0.5889], ["Ga", 0.84, 0.1722, 0.5909], ["N", 0.1655, 0.6694, 0.5742], ["N", 0.3358, 0.0009, 0.5769], ["N", 0.169, 0.1679, 0.5775], ["N", 0.3345, 0.4981, 0.5767], ["N", 0.502, 0.832, 0.5747], ["N", 0.5006, 0.33, 0.5779], ["N", 0.6665, 0.663, 0.575], ["N", 0.8298, 0.9963, 0.5778], ["N", 0.6689, 0.1661, 0.5783], ["N", 0.8345, 0.4968, 0.5779], ["N", 0.0021, 0.8329, 0.5761], ["N", 0.0036, 0.3313, 0.5755], ["Ga", 0.1636, 0.667, 0.5338], ["Ga", 0.334, 0.0007, 0.5363], ["Ga", 0.1694, 0.1687, 0.5356], ["Ga", 0.3337, 0.4968, 0.5348], ["Ga", 0.5027, 0.8363, 0.5341], ["Ga", 0.5007, 0.3321, 0.5367], ["Ga", 0.6663, 0.6659, 0.535], ["Ga", 0.8315, 0.0, 0.5354], ["Ga", 0.6669, 0.1677, 0.5367], ["Ga", 0.8325, 0.4981, 0.5365], ["Ga", 0.0003, 0.8318, 0.5348], ["Ga", 0.0006, 0.3331, 0.5354], ["N", 0.0, 0.5, 0.5218], ["N", 0.1667, 0.8333, 0.5218], ["N", 0.0, 0.0, 0.5218], ["N", 0.1667, 0.3333, 0.5218], ["N", 0.3333, 0.6667, 0.5218], ["N", 0.3333, 0.1667, 0.5218], ["N", 0.5, 0.5, 0.5218], ["N", 0.6667, 0.8333, 0.5218], ["N", 0.5, 0.0, 0.5218], ["N", 0.6667, 0.3333, 0.5218], ["N", 0.8333, 0.6667, 0.5218], ["N", 0.8333, 0.1667, 0.5218], ["Ga", 0.0, 0.5, 0.4807], ["Ga", 0.1667, 0.8333, 0.4807], ["Ga", 0.0, 0.0, 0.4807], ["Ga", 0.1667, 0.3333, 0.4807], ["Ga", 0.3333, 0.6667, 0.4807], ["Ga", 0.3333, 0.1667, 0.4807], ["Ga", 0.5, 0.5, 0.4807], ["Ga", 0.6667, 0.8333, 0.4807], ["Ga", 0.5, 0.0, 0.4807], ["Ga", 0.6667, 0.3333, 0.4807], ["Ga", 0.8333, 0.6667, 0.4807], ["Ga", 0.8333, 0.1667, 0.4807], ["N", 0.1667, 0.6667, 0.4672], ["N", 0.3333, 1.0, 0.4672], ["N", 0.1667, 0.1667, 0.4672], ["N", 0.3333, 0.5, 0.4672], ["N", 0.5, 0.8333, 0.4672], ["N", 0.5, 0.3333, 0.4672], ["N", 0.6667, 0.6667, 0.4672], ["N", 0.8333, 1.0, 0.4672], ["N", 0.6667, 0.1667, 0.4672], ["N", 0.8333, 0.5, 0.4672], ["N", 0.0, 0.8333, 0.4672], ["N", 1.0, 0.3333, 0.4672], ["Ga", 0.1667, 0.6667, 0.4261], ["Ga", 0.3333, 1.0, 0.4261], ["Ga", 0.1667, 0.1667, 0.4261], ["Ga", 0.3333, 0.5, 0.4261], ["Ga", 0.5, 0.8333, 0.4261], ["Ga", 0.5, 0.3333, 0.4261], ["Ga", 0.6667, 0.6667, 0.4261], ["Ga", 0.8333, 1.0, 0.4261], ["Ga", 0.6667, 0.1667, 0.4261], ["Ga", 0.8333, 0.5, 0.4261], ["Ga", 0.0, 0.8333, 0.4261], ["Ga", 1.0, 0.3333, 0.4261], ["N", 0.0, 0.5, 0.4126], ["N", 0.1667, 0.8333, 0.4126], ["N", 0.0, 0.0, 0.4126], ["N", 0.1667, 0.3333, 0.4126], ["N", 0.3333, 0.6667, 0.4126], ["N", 0.3333, 0.1667, 0.4126], ["N", 0.5, 0.5, 0.4126], ["N", 0.6667, 0.8333, 0.4126], ["N", 0.5, 0.0, 0.4126], ["N", 0.6667, 0.3333, 0.4126], ["N", 0.8333, 0.6667, 0.4126], ["N", 0.8333, 0.1667, 0.4126], ["Ga", 0.0, 0.5, 0.3715], ["Ga", 0.1667, 0.8333, 0.3715], ["Ga", 0.0, 0.0, 0.3715], ["Ga", 0.1667, 0.3333, 0.3715], ["Ga", 0.3333, 0.6667, 0.3715], ["Ga", 0.3333, 0.1667, 0.3715], ["Ga", 0.5, 0.5, 0.3715], ["Ga", 0.6667, 0.8333, 0.3715], ["Ga", 0.5, 0.0, 0.3715], ["Ga", 0.6667, 0.3333, 0.3715], ["Ga", 0.8333, 0.6667, 0.3715], ["Ga", 0.8333, 0.1667, 0.3715], ["N", 0.1667, 0.6667, 0.358], ["N", 0.3333, 1.0, 0.358], ["N", 0.1667, 0.1667, 0.358], ["N", 0.3333, 0.5, 0.358], ["N", 0.5, 0.8333, 0.358], ["N", 0.5, 0.3333, 0.358], ["N", 0.6667, 0.6667, 0.358], ["N", 0.8333, 1.0, 0.358], ["N", 0.6667, 0.1667, 0.358], ["N", 0.8333, 0.5, 0.358], ["N", 0.0, 0.8333, 0.358], ["N", 1.0, 0.3333, 0.358], ["H", 0.3333, 1.0, 0.3366], ["H", 0.1667, 0.1667, 0.3366], ["H", 0.3333, 0.5, 0.3366], ["H", 0.5, 0.8333, 0.3366], ["H", 0.6667, 0.6667, 0.3366], ["H", 0.6667, 0.1667, 0.3366], ["H", 0.8333, 0.5, 0.3366], ["H", 0.0, 0.8333, 0.3366], ["H", 1.0, 0.3333, 0.3366], ["Ga", 0.9891, 0.4942, 0.9977], ["Ga", 0.1603, 0.8287, 0.0026], ["Ga", 0.0027, 0.0048, 0.0022], ["Ga", 0.1747, 0.3365, 0.9976], ["Ga", 0.3303, 0.6753, 0.9978], ["Ga", 0.3504, 0.1637, 0.9999], ["Ga", 0.5013, 0.5032, 0.0009], ["Ga", 0.6661, 0.8338, 0.9989], ["Ga", 0.503, 0.0213, 0.0004], ["Ga", 0.6451, 0.3158, 0.0012], ["Ga", 0.8339, 0.6681, 0.9991], ["Ga", 0.8301, 0.1717, 0.9996], ["N", 0.1569, 0.6597, 0.0132], ["N", 0.3264, 0.9916, 0.0157], ["N", 0.1769, 0.1697, 0.0118], ["N", 0.3362, 0.5093, 0.012], ["N", 0.5015, 0.8436, 0.011], ["N", 0.4955, 0.3387, 0.0156], ["N", 0.6674, 0.6696, 0.0136], ["N", 0.8332, 0.0035, 0.0125], ["N", 0.671, 0.1697, 0.0166], ["N", 0.8216, 0.4928, 0.0118], ["N", 0.9966, 0.8347, 0.0146], ["N", 0.004, 0.3335, 0.0118], ["Ga", 0.1652, 0.6648, 0.0541], ["Ga", 0.3326, 0.9991, 0.0556], ["Ga", 0.1695, 0.1682, 0.0538], ["Ga", 0.3336, 0.5015, 0.0536], ["Ga", 0.5001, 0.8351, 0.0532], ["Ga", 0.4996, 0.3343, 0.0556], ["Ga", 0.6671, 0.6671, 0.0543], ["Ga", 0.8324, 0.0005, 0.0541], ["Ga", 0.6675, 0.1669, 0.0561], ["Ga", 0.8317, 0.4988, 0.0535], ["Ga", 0.9993, 0.8331, 0.0551], ["Ga", 0.0008, 0.3336, 0.0534], ["N", 0.0, 0.5, 0.0681], ["N", 0.1667, 0.8333, 0.0681], ["N", 0.0, 0.0, 0.0681], ["N", 0.1667, 0.3333, 0.0681], ["N", 0.3333, 0.6667, 0.0681], ["N", 0.3333, 0.1667, 0.0681], ["N", 0.5, 0.5, 0.0681], ["N", 0.6667, 0.8333, 0.0681], ["N", 0.5, 0.0, 0.0681], ["N", 0.6667, 0.3333, 0.0681], ["N", 0.8333, 0.6667, 0.0681], ["N", 0.8333, 0.1667, 0.0681], ["Ga", 0.0, 0.5, 0.1092], ["Ga", 0.1667, 0.8333, 0.1092], ["Ga", 0.0, 0.0, 0.1092], ["Ga", 0.1667, 0.3333, 0.1092], ["Ga", 0.3333, 0.6667, 0.1092], ["Ga", 0.3333, 0.1667, 0.1092], ["Ga", 0.5, 0.5, 0.1092], ["Ga", 0.6667, 0.8333, 0.1092], ["Ga", 0.5, 0.0, 0.1092], ["Ga", 0.6667, 0.3333, 0.1092], ["Ga", 0.8333, 0.6667, 0.1092], ["Ga", 0.8333, 0.1667, 0.1092], ["N", 0.1667, 0.6667, 0.1227], ["N", 0.3333, 1.0, 0.1227], ["N", 0.1667, 0.1667, 0.1227], ["N", 0.3333, 0.5, 0.1227], ["N", 0.5, 0.8333, 0.1227], ["N", 0.5, 0.3333, 0.1227], ["N", 0.6667, 0.6667, 0.1227], ["N", 0.8333, 1.0, 0.1227], ["N", 0.6667, 0.1667, 0.1227], ["N", 0.8333, 0.5, 0.1227], ["N", 0.0, 0.8333, 0.1227], ["N", 1.0, 0.3333, 0.1227], ["Ga", 0.1667, 0.6667, 0.1638], ["Ga", 0.3333, 1.0, 0.1638], ["Ga", 0.1667, 0.1667, 0.1638], ["Ga", 0.3333, 0.5, 0.1638], ["Ga", 0.5, 0.8333, 0.1638], ["Ga", 0.5, 0.3333, 0.1638], ["Ga", 0.6667, 0.6667, 0.1638], ["Ga", 0.8333, 1.0, 0.1638], ["Ga", 0.6667, 0.1667, 0.1638], ["Ga", 0.8333, 0.5, 0.1638], ["Ga", 0.0, 0.8333, 0.1638], ["Ga", 1.0, 0.3333, 0.1638], ["N", 0.0, 0.5, 0.1773], ["N", 0.1667, 0.8333, 0.1773], ["N", 0.0, 0.0, 0.1773], ["N", 0.1667, 0.3333, 0.1773], ["N", 0.3333, 0.6667, 0.1773], ["N", 0.3333, 0.1667, 0.1773], ["N", 0.5, 0.5, 0.1773], ["N", 0.6667, 0.8333, 0.1773], ["N", 0.5, 0.0, 0.1773], ["N", 0.6667, 0.3333, 0.1773], ["N", 0.8333, 0.6667, 0.1773], ["N", 0.8333, 0.1667, 0.1773], ["Ga", 0.0, 0.5, 0.2184], ["Ga", 0.1667, 0.8333, 0.2184], ["Ga", 0.0, 0.0, 0.2184], ["Ga", 0.1667, 0.3333, 0.2184], ["Ga", 0.3333, 0.6667, 0.2184], ["Ga", 0.3333, 0.1667, 0.2184], ["Ga", 0.5, 0.5, 0.2184], ["Ga", 0.6667, 0.8333, 0.2184], ["Ga", 0.5, 0.0, 0.2184], ["Ga", 0.6667, 0.3333, 0.2184], ["Ga", 0.8333, 0.6667, 0.2184], ["Ga", 0.8333, 0.1667, 0.2184], ["N", 0.1667, 0.6667, 0.2319], ["N", 0.3333, 1.0, 0.2319], ["N", 0.1667, 0.1667, 0.2319], ["N", 0.3333, 0.5, 0.2319], ["N", 0.5, 0.8333, 0.2319], ["N", 0.5, 0.3333, 0.2319], ["N", 0.6667, 0.6667, 0.2319], ["N", 0.8333, 1.0, 0.2319], ["N", 0.6667, 0.1667, 0.2319], ["N", 0.8333, 0.5, 0.2319], ["N", 0.0, 0.8333, 0.2319], ["N", 1.0, 0.3333, 0.2319], ["H", 0.3333, 1.0, 0.2533], ["H", 0.1667, 0.1667, 0.2533], ["H", 0.3333, 0.5, 0.2533], ["H", 0.5, 0.8333, 0.2533], ["H", 0.6667, 0.6667, 0.2533], ["H", 0.6667, 0.1667, 0.2533], ["H", 0.8333, 0.5, 0.2533], ["H", 0.0, 0.8333, 0.2533], ["H", 1.0, 0.3333, 0.2533], ["N", 0.4969, 0.1637, 0.9723], ["O", 0.5058, 0.2496, 0.9096], ["La", 0.3642, 0.637, 0.6467], ["O", 0.2933, 0.6991, 0.9031], ["Ta", 0.6041, 0.094, 0.7157], ["O", 0.492, 0.4545, 0.8418], ["O", 0.7101, 0.5426, 0.9128], ["O", 0.1685, 0.5164, 0.677], ["N", 0.0616, 0.5074, 0.6271], ["O", 0.5707, 0.6772, 0.9097], ["O", 0.7291, 0.2172, 0.8893], ["La", 0.9666, 0.2387, 0.7308], ["O", 0.5634, 0.1207, 0.7562], ["N", 0.5448, 0.5786, 0.7841], ["Ta", 0.6322, 0.9888, 0.8748], ["Ta", 0.2861, 0.3633, 0.8526], ["O", 0.8238, 0.6815, 0.6267], ["Ta", 0.9194, 0.2593, 0.875], ["O", 0.3356, 0.3509, 0.7539], ["La", 0.0651, 0.4284, 0.8062], ["O", 0.5782, 0.1118, 0.6761], ["O", 0.9756, 0.7377, 0.8703], ["La", 0.0748, 0.9272, 0.7223], ["N", 0.1734, 0.9874, 0.9154], ["O", 0.8765, 0.3427, 0.8409], ["O", 0.5083, 0.5121, 0.6289], ["La", 0.6918, 0.9941, 0.6556], ["O", 0.2938, 0.6287, 0.7915], ["N", 0.7311, 0.0343, 0.7119], ["La", 0.8118, 0.0269, 0.9328], ["O", 0.1289, 0.7761, 0.6905], ["La", 0.6243, 0.7764, 0.7141], ["Ta", 0.6908, 0.7729, 0.7868], ["La", 0.5379, 0.2594, 0.8634], ["O", 0.6199, 0.8926, 0.7972], ["O", 0.9579, 0.4712, 0.9593], ["Ta", 0.3479, 0.5198, 0.7688], ["La", 0.6792, 0.1542, 0.7998], ["O", 0.8776, 0.8526, 0.9133], ["Ta", 0.6409, 0.5105, 0.8144], ["O", 0.1532, 0.447, 0.7521], ["La", 0.3262, 0.2704, 0.9276], ["O", 0.1761, 0.803, 0.7504], ["N", 0.8291, 0.0507, 0.8725], ["Ta", 0.3502, 0.9635, 0.7598], ["O", 0.5349, 0.4942, 0.9615], ["O", 0.3815, 0.9673, 0.7985], ["O", 0.4901, 0.9515, 0.6278], ["La", 0.0702, 0.9884, 0.874], ["O", 0.6581, 0.3248, 0.633], ["O", 0.5494, 0.0516, 0.8471], ["O", 0.0756, 0.621, 0.8301], ["Ta", 0.4056, 0.6392, 0.8859], ["La", 0.5318, 0.3278, 0.7471], ["La", 0.7274, 0.3303, 0.932], ["O", 0.4927, 0.2944, 0.6892], ["O", 0.0484, 0.2407, 0.6819], ["La", 0.1351, 0.486, 0.933], ["N", 0.5513, 0.7984, 0.8628], ["O", 0.2066, 0.3486, 0.9593], ["O", 0.7812, 0.8061, 0.7515], ["Ta", 0.0204, 0.8771, 0.942], ["O", 0.3202, 0.1494, 0.6314], ["O", 0.0822, 0.2923, 0.8523], ["La", 0.2872, 0.2751, 0.6681], ["N", 0.6243, 0.3555, 0.7941], ["Ta", 0.9396, 0.5571, 0.858], ["O", 0.8752, 0.185, 0.6294], ["La", 0.7337, 0.6957, 0.872], ["O", 0.1984, 0.0596, 0.6871], ["O", 0.6287, 0.7899, 0.6278], ["O", 0.2547, 0.3756, 0.8068], ["Ta", 0.6767, 0.6458, 0.941], ["La", 0.3258, 0.9712, 0.6619], ["O", 0.9719, 0.4682, 0.8901], ["O", 0.4178, 0.9284, 0.7224], ["O", 0.7819, 0.1679, 0.9621], ["La", 0.9846, 0.6354, 0.6555], ["O", 0.5078, 0.5887, 0.6785], ["La", 0.3534, 0.8984, 0.9345], ["O", 0.163, 0.8204, 0.6285], ["O", 0.3112, 0.7008, 0.9602], ["O", 0.8691, 0.3665, 0.6712], ["N", 0.2966, 0.0934, 0.7524], ["O", 0.1787, 0.3411, 0.6306], ["Ta", 0.6709, 0.3438, 0.6734], ["O", 0.889, 0.2433, 0.7795], ["O", 0.0064, 0.0154, 0.962], ["O", 0.3109, 0.5732, 0.8503], ["Ta", 0.0193, 0.3521, 0.6537], ["O", 0.993, 0.2545, 0.9112], ["N", 0.7763, 0.7263, 0.8159], ["Ta", 0.6713, 0.6434, 0.6546], ["O", 0.6738, 0.8131, 0.96], ["O", 0.4204, 0.6513, 0.7392], ["La", 0.2365, 0.6732, 0.7166], ["O", 0.7654, 0.8185, 0.6744], ["O", 0.0361, 0.0937, 0.7472], ["La", 0.1828, 0.164, 0.7832], ["O", 0.4368, 0.7937, 0.6793], ["N", 0.7468, 0.5003, 0.8492], ["O", 0.576, 0.9642, 0.9131], ["N", 0.2763, 0.1864, 0.8567], ["O", 0.7059, 0.2994, 0.7159], ["N", 0.8543, 0.6974, 0.9596], ["La", 0.3861, 0.791, 0.8247], ["N", 0.325, 0.4315, 0.8927], ["O", 0.1547, 0.8473, 0.9637], ["N", 0.7416, 0.5409, 0.676]]}, "definitions": "The barrier for holes is the channel's valence edge less the insulator's, and that for electrons is the insulator's conduction edge less the channel's. By our own rule, the glass's valence edge passes over one filled level for every 20 anions, which in oxides usually puts it 0.2 to 0.7 eV under the highest, and with nitrogen can put it further. Its conduction edge passes over up to as many empty levels that are spread over fewer than ten atoms.", "run_times": ["r²SCAN and HSE06 on the channel's crystal (4 atoms): 11 s on 16 vCPUs (Intel Xeon).", "melt, quench and vibrations of the glass with PET-MAD, 6 runs (95 atoms): 1,304 to 1,550 s each on 4 vCPUs (AMD EPYC, Intel Xeon).", "r²SCAN relaxation of the glass in the DFT code, 6 runs (95 atoms): 236 to 1,063 s each on 16 vCPUs (Intel Xeon).", "levels of the glass in the DFT code, once with HSE06 and twice with dielectric-dependent PBE0, 6 runs (95 atoms): 405 to 642 s each on 16 vCPUs (Intel Xeon).", "melt and quench of the insulator on the channel with PET-MAD, 10 runs (277 atoms): 941 to 5,891 s each on 16 vCPUs (AMD EPYC, Intel Xeon).", "r²SCAN relaxation of the stack in the DFT code, 10 runs (367 atoms): 528 to 1,351 s each on 16 vCPUs (Intel Xeon)."]}